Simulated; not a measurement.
{"material": "NiAl(110) on AlF₃(01−12) (rhombohedral trifluoride structure)", "family": "metal films on oxides and halides", "design": {"metal": "NiAl(110)", "substrate": "AlF3(01-12)"}, "interface": "NiAl(110) on AlF₃(01−12) (rhombohedral trifluoride structure)", "metal_structure": "caesium chloride", "model": "A clean film on a clean face, at 0 K. It is strained to a common cell with at least six of its atoms to a layer, and never to a smaller one or a multiple of that, even where the two lattices match, so it usually meets the face at many different sites. The work of adhesion is the work to part them, or twice the metal's surface energy if that is less. The contact angle follows from it by the Young–Dupré equation.", "method": "r²SCAN+rVV10 with PAW at 450 eV, in the DFT code. The learned potential PET-MAD searched for the face's reconstruction and the film's placing, and DFT relaxed the lowest that it found, with the ceramic's lower half held and the film's outer layers rigid. There is no dipole correction. Each material's crystal and surface energy, and an insulator's band edges, were calculated once beforehand, and aren't among this design's timed runs.", "check_against_measurements": {"summary": "The work of adhesion was compared with published wetting, mostly read at second hand (Harding 1970, Ogino 1973, Li 1992, Gladkikh 2015, and others). Nearly all is of liquid drops, whose works were divided by 0.78, the median ratio of the liquids' measured tensions to the calculated surface energies. On 46 pairs, changes were 0.73 J/m² off, against 0.84 for predicting none, but changes of substrate alone were no better than predicting none, and Fe, Co and Ni on silica came out about 1 J/m² too low. So the least change is supported only for a change of metal. A single contact angle, fitted to all pairs, does better, at 0.60. Pairs that reacted in the laboratory were left out, though some are allowed here, such as Ti on MgO. The angle was not scored, and the height and the barrier are unchecked. Three pairs that were found later, on Y₂O₃ and BaTiO₃, were missed by 0.4 to 0.6 J/m², and leave those figures nearly as they are. Only 16 of the listed crystals were compared, so the rest are unchecked, as are films of Sb, Bi and compounds.", "properties": {"work of adhesion": {"bar": "missed, with an error in a change of 0.73 J/m² where at most 0.45 was allowed, and 73% of signs right where 80% were needed", "least_change_taken_as_resolved": "0.8 J/m²"}}, "failed": {"a work of adhesion's change between two substrates": "an error in a change of 0.68 J/m², against a bar of 0.45 and 0.60 for predicting no change"}}, "warnings": ["This face is polar, so half of its outermost plane was moved to the slab's other side. A real one may be compensated otherwise.", "The film is perfectly ordered, and none of its elements is let gather at a face. Its contact angle is only formal."], "work_of_adhesion_J_per_m2": 0.41, "work_to_part_J_per_m2": 0.41, "work_to_part_before_sides_relax_J_per_m2": 0.56, "work_to_part_by_PET_MAD_J_per_m2": 0.31, "given_back_as_sides_relax_J_per_m2": {"film": 0.03, "ceramic": 0.11}, "contact_angle_degrees": 143, "metal_surface_energy_J_per_m2": 2.0, "ceramic_surface_energy_mean_of_both_faces_J_per_m2": 1.2, "first_layer_above_highest_ceramic_atom_angstrom": 2.04, "first_layer_to_nearest_ceramic_atom": {"Al–F": {"least_angstrom": 1.93, "mean_angstrom": 2.86, "film_atoms": 6, "film_atoms_near_the_least": 2, "near_means_within_angstrom": 0.35}, "Al–Al": {"least_angstrom": 3.6, "mean_angstrom": 3.95, "film_atoms": 6, "film_atoms_near_the_least": 3, "near_means_within_angstrom": 0.35}, "Ni–F": {"least_angstrom": 2.21, "mean_angstrom": 3.05, "film_atoms": 6, "film_atoms_near_the_least": 1, "near_means_within_angstrom": 0.35}, "Ni–Al": {"least_angstrom": 3.8, "mean_angstrom": 4.11, "film_atoms": 6, "film_atoms_near_the_least": 3, "near_means_within_angstrom": 0.35}}, "in_the_top_angstrom_of_a_cell_of_the_bare_face": "1 F", "area_angstrom2": 72.1, "film_principal_strains": [0.0291, 0.0108], "angle_as_laid_between_film_shortest_in_plane_bond_and_face_shortest_repeat_degrees": 19.2, "k_mesh": [5, 2, 1], "electron_barrier_with_HSE06_edges_eV": 2.06, "ceramic_HSE06_gap_on_its_mesh_eV": 10.71, "barrier_range_over_the_middle_atoms_eV": 1.22, "barrier_definition": "The bulk's HSE06 conduction edge, lined up on the electrostatic potential at the slab's middle atoms, less the slab's r²SCAN+rVV10 Fermi level. The range is the span of those atoms' line-ups. That span is between single sites of a thin, relaxed slab, and isn't the mean's error. In 173 test designs the innermost atoms alone moved the mean by at most about 0.25 eV.", "bulk_HSE06_and_r2SCAN_edges_seconds_on_16_CPUs": 45, "crystals": ["AlF₃ is indexed in R-3c, with a = 4.802 Å, c = 12.491 Å, as DFT relaxed it. It started from the Crystallography Open Database's entry 1000467, which PET-MAD relaxed first.", "NiAl is indexed in Pm-3m, with a = 2.857 Å, as DFT relaxed it. It started from the Crystallography Open Database's entry 9008802, which PET-MAD relaxed first."], "structure_relaxed_by_PET_MAD": {"cell_angstrom": [[0.0, 5.002, 0.0], [-14.405, 0.0, 0.0], [0.0, 0.0, 29.515]], "elements": ["F", "F", "F", "F", "F", "F", "F", "F", "F", "Al", "Al", "Al", "Al", "Al", "Al", "F", "F", "F", "F", "F", "F", "F", "F", "F", "F", "F", "F", "F", "F", "F", "F", "F", "F", "Al", "Al", "Al", "Al", "Al", "Al", "F", "F", "F", "F", "F", "F", "F", "F", "F", "F", "F", "F", "F", "F", "F", "F", "F", "F", "Al", "Al", "Al", "Al", "Al", "Al", "F", "F", "F", "F", "F", "F", "F", "F", "F", "Al", "Al", "Al", "Al", "Al", "Al", "Ni", "Ni", "Ni", "Ni", "Ni", "Ni", "Al", "Al", "Al", "Al", "Al", "Al", "Ni", "Ni", "Ni", "Ni", "Ni", "Ni", "Al", "Al", "Al", "Al", "Al", "Al", "Ni", "Ni", "Ni", "Ni", "Ni", "Ni", "Al", "Al", "Al", "Al", "Al", "Al", "Ni", "Ni", "Ni", "Ni", "Ni", "Ni"], "positions_angstrom": [[-6.719, 2.199, 5.5], [-1.917, 2.199, 5.5], [-11.52, 2.199, 5.5], [-8.314, 0.629, 6.813], [-3.512, 0.629, 6.813], [-13.115, 0.629, 6.813], [-8.71, 3.173, 6.856], [-3.908, 3.173, 6.856], [-13.511, 3.173, 6.856], [-9.601, 4.584, 7.382], [-4.8, 4.584, 7.382], [-14.403, 4.584, 7.382], [-7.235, 2.1, 7.082], [-2.433, 2.1, 7.082], [-12.036, 2.1, 7.082], [-6.246, 3.596, 7.564], [-1.445, 3.596, 7.564], [-11.048, 3.596, 7.564], [-5.834, 0.99, 7.54], [-1.032, 0.99, 7.54], [-10.636, 0.99, 7.54], [-7.662, 2.004, 8.924], [-2.861, 2.004, 8.924], [-12.464, 2.004, 8.924], [-9.056, 4.514, 9.027], [-4.255, 4.514, 9.027], [-13.858, 4.514, 9.027], [-5.759, 2.928, 10.357], [-0.957, 2.928, 10.357], [-10.56, 2.928, 10.357], [-6.245, 0.427, 10.357], [-1.443, 0.427, 10.357], [-11.046, 0.427, 10.357], [-7.202, 1.911, 10.707], [-2.401, 1.911, 10.707], [-12.004, 1.911, 10.707], [-9.603, 4.412, 10.707], [-4.802, 4.412, 10.707], [0.0, 4.412, 10.707], [-8.165, 3.378, 11.113], [-3.364, 3.377, 11.124], [-12.966, 3.378, 11.118], [-8.63, 0.887, 11.119], [-3.834, 0.887, 11.118], [-13.438, 0.889, 11.114], [-5.287, 4.281, 12.515], [-0.456, 4.337, 12.524], [-10.079, 4.318, 12.51], [-6.634, 1.825, 12.425], [-1.853, 1.809, 12.426], [-11.477, 1.772, 12.434], [-8.192, 0.309, 13.95], [-3.399, 0.263, 13.854], [-13.026, 0.286, 14.128], [-8.641, 2.715, 13.874], [-3.872, 2.689, 14.046], [-13.457, 2.7, 13.883], [-9.632, 4.218, 14.277], [-4.847, 4.234, 14.275], [-0.06, 4.182, 14.293], [-7.182, 1.747, 14.069], [-2.394, 1.696, 14.063], [-11.984, 1.726, 14.093], [-6.296, 3.178, 14.654], [-1.524, 3.14, 14.56], [-11.118, 3.173, 14.585], [-5.856, 0.715, 14.598], [-1.088, 0.654, 14.668], [-10.65, 0.703, 14.632], [-9.12, 4.073, 15.894], [-4.318, 4.35, 15.948], [-14.051, 3.87, 15.972], [-11.631, 4.986, 18.002], [-9.218, 6.605, 17.998], [-14.012, 8.329, 17.803], [-18.836, 4.879, 17.792], [-16.434, 6.602, 17.988], [-21.23, 8.218, 18.006], [-11.65, 7.45, 18.106], [-9.232, 4.105, 18.038], [-13.984, 5.872, 18.147], [-18.864, 7.334, 18.135], [-16.423, 4.101, 18.17], [-21.219, 5.75, 18.095], [-12.809, 6.623, 20.028], [-10.415, 8.286, 19.984], [-15.221, 4.96, 20.004], [-20.047, 6.58, 20.021], [-17.639, 8.245, 20.001], [-22.442, 4.92, 19.985], [-10.42, 5.776, 20.038], [-22.437, 7.43, 20.043], [-12.845, 4.109, 19.996], [-17.645, 5.739, 20.017], [-15.213, 7.465, 20.011], [-20.012, 4.094, 19.989], [-11.627, 4.934, 21.994], [-9.226, 6.601, 21.994], [-14.027, 8.268, 21.994], [-18.829, 4.934, 21.994], [-16.428, 6.601, 21.994], [-21.23, 8.268, 21.994], [-11.627, 7.435, 21.994], [-9.226, 4.1, 21.994], [-14.028, 5.767, 21.994], [-18.829, 7.435, 21.994], [-16.428, 4.1, 21.994], [-21.23, 5.767, 21.994], [-12.827, 6.601, 24.015], [-10.426, 8.268, 24.015], [-15.228, 4.934, 24.015], [-20.029, 6.601, 24.015], [-17.629, 8.268, 24.015], [-22.43, 4.934, 24.015], [-10.426, 5.767, 24.015], [-22.43, 7.435, 24.015], [-12.827, 4.1, 24.015], [-17.629, 5.767, 24.015], [-15.228, 7.435, 24.015], [-20.029, 4.1, 24.015]]}, "structure_relaxed_by_DFT": {"cell_angstrom": [[0.0, 5.002, 0.0], [-14.405, 0.0, 0.0], [0.0, 0.0, 29.515]], "elements": ["F", "F", "F", "F", "F", "F", "F", "F", "F", "Al", "Al", "Al", "Al", "Al", "Al", "F", "F", "F", "F", "F", "F", "F", "F", "F", "F", "F", "F", "F", "F", "F", "F", "F", "F", "Al", "Al", "Al", "Al", "Al", "Al", "F", "F", "F", "F", "F", "F", "F", "F", "F", "F", "F", "F", "F", "F", "F", "F", "F", "F", "Al", "Al", "Al", "Al", "Al", "Al", "F", "F", "F", "F", "F", "F", "F", "F", "F", "Al", "Al", "Al", "Al", "Al", "Al", "Ni", "Ni", "Ni", "Ni", "Ni", "Ni", "Al", "Al", "Al", "Al", "Al", "Al", "Ni", "Ni", "Ni", "Ni", "Ni", "Ni", "Al", "Al", "Al", "Al", "Al", "Al", "Ni", "Ni", "Ni", "Ni", "Ni", "Ni", "Al", "Al", "Al", "Al", "Al", "Al", "Ni", "Ni", "Ni", "Ni", "Ni", "Ni"], "positions_angstrom": [[-6.719, 2.199, 5.5], [-1.917, 2.199, 5.5], [-11.52, 2.199, 5.5], [-8.314, 0.629, 6.813], [-3.512, 0.629, 6.813], [-13.115, 0.629, 6.813], [-8.71, 3.173, 6.856], [-3.908, 3.173, 6.856], [-13.511, 3.173, 6.856], [-9.601, 4.584, 7.382], [-4.8, 4.584, 7.382], [-14.403, 4.584, 7.382], [-7.235, 2.1, 7.082], [-2.433, 2.1, 7.082], [-12.036, 2.1, 7.082], [-6.246, 3.596, 7.564], [-1.445, 3.596, 7.564], [-11.048, 3.596, 7.564], [-5.834, 0.99, 7.54], [-1.032, 0.99, 7.54], [-10.636, 0.99, 7.54], [-7.662, 2.004, 8.924], [-2.861, 2.004, 8.924], [-12.464, 2.004, 8.924], [-9.056, 4.514, 9.027], [-4.255, 4.514, 9.027], [-13.858, 4.514, 9.027], [-5.759, 2.928, 10.357], [-0.957, 2.928, 10.357], [-10.56, 2.928, 10.357], [-6.245, 0.427, 10.357], [-1.443, 0.427, 10.357], [-11.046, 0.427, 10.357], [-7.202, 1.911, 10.707], [-2.401, 1.911, 10.707], [-12.004, 1.911, 10.707], [-9.603, 4.412, 10.707], [-4.802, 4.412, 10.707], [0.0, 4.412, 10.707], [-8.159, 3.389, 11.058], [-3.355, 3.388, 11.064], [-12.958, 3.388, 11.062], [-8.64, 0.898, 11.061], [-3.845, 0.898, 11.059], [-13.448, 0.899, 11.056], [-5.248, 4.295, 12.47], [-0.431, 4.33, 12.473], [-10.071, 4.324, 12.456], [-6.672, 1.832, 12.403], [-1.924, 1.809, 12.43], [-11.517, 1.78, 12.422], [-8.189, 0.31, 13.84], [-3.395, 0.286, 13.857], [-12.998, 0.274, 14.008], [-8.648, 2.725, 13.784], [-3.861, 2.731, 13.994], [-13.444, 2.704, 13.834], [-9.608, 4.225, 14.238], [-4.842, 4.25, 14.263], [-0.023, 4.19, 14.265], [-7.205, 1.753, 14.085], [-2.397, 1.716, 14.136], [-11.983, 1.732, 14.13], [-6.296, 3.205, 14.551], [-1.493, 3.177, 14.491], [-11.091, 3.193, 14.511], [-5.844, 0.73, 14.507], [-1.03, 0.672, 14.573], [-10.618, 0.707, 14.551], [-9.062, 4.079, 15.822], [-4.372, 4.358, 15.929], [-13.993, 3.886, 15.917], [-11.632, 4.979, 17.927], [-9.224, 6.614, 17.944], [-14.028, 8.336, 17.776], [-18.836, 4.891, 17.781], [-16.441, 6.6, 17.872], [-21.232, 8.229, 17.937], [-11.655, 7.444, 18.032], [-9.243, 4.113, 18.022], [-13.98, 5.887, 18.076], [-18.861, 7.345, 18.076], [-16.434, 4.097, 18.092], [-21.23, 5.762, 18.034], [-12.815, 6.626, 19.955], [-10.428, 8.284, 19.917], [-15.227, 4.968, 19.913], [-20.047, 6.587, 19.945], [-17.634, 8.239, 19.923], [-22.44, 4.931, 19.92], [-10.43, 5.779, 19.959], [-22.438, 7.442, 19.967], [-12.85, 4.113, 19.919], [-17.645, 5.734, 19.937], [-15.217, 7.468, 19.931], [-20.013, 4.1, 19.915], [-11.63, 4.937, 21.909], [-9.229, 6.605, 21.909], [-14.031, 8.272, 21.909], [-18.832, 4.937, 21.909], [-16.431, 6.605, 21.909], [-21.233, 8.272, 21.909], [-11.63, 7.438, 21.909], [-9.229, 4.104, 21.909], [-14.031, 5.771, 21.909], [-18.832, 7.438, 21.909], [-16.431, 4.104, 21.909], [-21.233, 5.771, 21.909], [-12.83, 6.605, 23.929], [-10.43, 8.272, 23.929], [-15.231, 4.937, 23.929], [-20.033, 6.605, 23.929], [-17.632, 8.272, 23.929], [-22.433, 4.937, 23.929], [-10.43, 5.771, 23.929], [-22.433, 7.438, 23.929], [-12.83, 4.104, 23.929], [-17.632, 5.771, 23.929], [-15.231, 7.438, 23.929], [-20.032, 4.104, 23.929]]}, "run_times": ["search of a film's placings with PET-MAD (120 atoms): 73 s on 16 vCPUs (Intel Xeon).", "r²SCAN+rVV10 relaxation of a slab, 5 runs (48 to 120 atoms): 41 to 219 s each on 16 vCPUs (AMD EPYC, Intel Xeon).", "r²SCAN+rVV10 levels of a slab (120 atoms): 72 s on 16 vCPUs (AMD EPYC)."]}